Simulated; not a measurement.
{"formula": "RuO2", "space_group": "P4_2/mnm", "property": "thermal expansion", "method": {"name": "the quasi-harmonic approximation to first order (Grüneisen's relation), by finite displacements in r²SCAN", "program": "The DFT code for the forces and stresses, with our own scripts for the phonons and their sums", "known_error": "In our test of r²SCAN on 24 metals, mostly elements, the mean coefficient near 300 K was typically 10% from the measured one, and nine in ten were within 27%, while along an axis r²SCAN and PBEsol differed by up to 7 × 10⁻⁶/K in seven metals, and by 17 in a layered one."}, "notes": ["The phonons are frozen waves at one special wavevector, in a supercell of 24 atoms, with the crystal pulled and pushed by up to 0.8%.", "The wavevectors were chosen by the learned potential PET-OMat, which gives 5.4 × 10⁻⁶/K for the mean coefficient, on a structure that the potential relaxed and DFT didn't. In our tests such a set typically missed a denser one's mean coefficient by 1%, and one time in ten by 4%, and an axis by three times as much.", "The modes and the stiffness are kept as at 0 K, so above 300 K a real crystal's coefficient usually rises further than these do.", "The full quasi-harmonic approximation, which lets the crystal soften as it swells and here, as a simplification, takes each frequency as a straight line in the strain, is no surer than the first order.", "In our test, a finer set of wavevectors typically moved the Grüneisen parameter of a group of modes by under 0.1, but by up to 0.4, and its mean frequency by up to 6%.", "The listed modes are at the volume of 0 K, and their Grüneisen parameters are for pressure from all sides. A single mode's is less sure than a group's, above all at a low frequency.", "In a metal the axes are much less sure than their mean.", "Left out are defects, melting and other changes of phase, and any anharmonicity beyond the modes' shift with strain.", "The spins are held in their order of 0 K at every temperature, so the change of volume as that order is lost, as in Invar, is left out too, as is their heat capacity.", "Heat's excitation of an ion's low-lying d or f levels isn't calculated, so where such levels are unequally filled the axes can be far off.", "In our test of r²SCAN on magnetic metals, the mean coefficient was 1% too high for Fe, 18% too high for Co, 19% too low for Ni (against values from memory), and 2.4 times the measured one for Cr, which is near its Néel point.", "A mean coefficient is over the directions, and at one temperature unless a range is named. The bulk moduli are Reuss's bound. Those at 0 and 300 K are the static lattice's at those temperatures' volumes, so they have only the softening that comes from swelling. The modes are grouped by frequency, and their Grüneisen parameters are weighted by heat capacity. Those, the thermal pressures and any compliances are at the volume of 0 K with zero-point motion, and the mean coefficient is the thermal pressure over three times the modulus there.", "Wavevectors q are in the reciprocal axes of the conventional cell.", "The remaining notes are on the crystal's structure and ground state.", "Without a U, r²SCAN can turn an insulating oxide or halide with moments into a metal.", "r²SCAN can give a metal moments that are too large, or that the real one lacks, and can choose the wrong order."], "caution": "The crystal's structure or ground state is in some doubt; see the notes after the results.", "values": {"mean_linear_expansion_at_300_K_1e-6_per_K": 4.6, "expansion_by_axis_at_300_K_1e-6_per_K": {"a": 8.0, "b": 8.0, "c": -2.1}, "thermal_pressure_by_axis_at_300_K_MPa_per_K": {"a": 3.8, "b": 3.8, "c": 2.0}, "compliances_at_0_K_per_TPa": {"S11 + S12": 2.59, "S13": -0.96, "S33": 2.65}, "mean_linear_expansion_by_temperature_1e-6_per_K": {"100 K": 1.1, "200 K": 3.1, "300 K": 4.6, "400 K": 5.4, "500 K": 5.9, "700 K": 6.3, "1000 K": 6.6, "1300 K": 6.7}, "mean_linear_expansion_from_300_to_1000_K_1e-6_per_K": 6.0, "fully_quasi_harmonic_expansion_at_300_K_1e-6_per_K": 4.7, "mean_gruneisen_parameter_at_300_K": 1.19, "mean_frequency_by_third_of_the_modes_cm-1": {"lowest": 209, "middle": 396, "highest": 598}, "gruneisen_parameter_by_third_of_the_modes": {"lowest": 1.0, "middle": 1.0, "highest": 1.9}, "part_of_mean_expansion_by_third_of_the_modes_1e-6_per_K": {"lowest": 1.6, "middle": 1.3, "highest": 1.7}, "thermal_pressure_at_300_K_MPa_per_K": 3.5, "zero_point_swelling_percent_of_volume": 0.67, "volume_at_300_K_Å3_per_atom": 10.57, "density_at_300_K_g_per_cm3": 6.97, "static_bulk_modulus_GPa": 258, "bulk_modulus_at_0_K_GPa": 252, "bulk_modulus_at_300_K_GPa": 250, "heat_capacity_at_constant_pressure_at_300_K_J_per_K_mol_atoms": 18.6, "specific_heat_at_300_K_J_per_g_K": 0.419, "electrons_part_of_heat_capacity_J_per_K_mol_atoms": 0.3, "calculated_wavevectors": [{"at": "q = (1/4, 1/4, 1/4)", "modes_as_cm-1_and_gruneisen_parameter": [[126, 0.1], [150, 1.5], [208, 1.14], [243, 0.62], [248, 1.37], [278, 1.32], [299, 0.61], [343, 0.34], [365, 0.94], [397, 0.64], [482, 1.76], [492, 2.12], [509, 1.71], [540, 1.63], [621, 2.33], [629, 1.97], [639, 1.84], [651, 1.8]]}]}, "measured": ["The measured bulk modulus is 270 GPa (quoted by Li and Zeng, arXiv:0807.3251, 2008).", "Measured: bulk modulus 270 GPa (rutile, isothermal).", "Measured: bulk modulus 270 GPa.", "Measured: bulk modulus 270 GPa (rutile, K' assumed 4).", "Measured: density 7.05 g/cm³ (tetragonal, 298 K).", "Measured: density 7 g/cm³.", "Measured: density 7.05 g/cm³.", "Measured: heat capacity 56.52 J/(mol K) (298 K).", "Measured: linear thermal expansion coefficient 3.6 10⁻⁶/K (polycrystal, 293 K).", "Measured: linear thermal expansion coefficient 7 10⁻⁶/K (in the basal plane, 300 K).", "Measured: linear thermal expansion coefficient -1.4 10⁻⁶/K (tetragonal, along c, 298 K).", "Measured: linear thermal expansion coefficient 6.9 10⁻⁶/K (rutile, in the basal plane, 298 K).", "Measured: volume 10.45 Å³/atom (diffraction).", "Measured: volume 10.46 Å³/atom (diffraction)."], "structure": {"cell": {"a": 4.497, "c": 3.111}, "sites": [["Ru", "2a", 0, 0, 0], ["O", "4f", 0.3045, 0.3045, 0]], "relaxed_in": "r²SCAN", "starting_structure": "a measured one from the Crystallography Open Database"}, "ground_state": {"method": "r²SCAN", "program": "dft", "energy_above_hull_meV_per_atom": 0, "magnetic_order": "antiferromagnetic"}, "notes_on_the_results": {"notes": ["No mode at these wavevectors has a negative Grüneisen parameter.", "In DFT the crystal has no imaginary mode at the wavevectors that were calculated for these numbers, near the volume that zero-point motion gives it. The electrons are smeared by 0.25 eV, which can hide an instability that comes from states near the Fermi level. The crystal is stable throughout the zone in the learned potential PET-OMat, on a structure that the potential relaxed and DFT didn't.", "A separate calculation of its harmonic spectrum, by frozen waves, found no imaginary mode at its own wavevectors.", "The remaining notes are on the crystal's structure and ground state.", "The ground state leaves out spin–orbit coupling, which is strong on Ru, and can change or remove the moments, and with them the order and any gap."]}, "run_times": {"this_property": ["The learned potential PET-OMat, relaxation, and quasi-harmonic phonons in supercells (6-atom unit cell): 33 s on 4 vCPUs (AMD EPYC).", "r²SCAN single point, 12 runs (6 atoms, 1,408 k-points, spin-polarised): 30 to 37 s each on 4 vCPUs (AMD EPYC), summing to 6.7 min.", "r²SCAN single point, 24 runs (24 atoms, 108 k-points, spin-polarised): 30 to 54 s each on 16 vCPUs (AMD EPYC), summing to 17 min.", "Together these used 5.1 vCPU-hours."]}}